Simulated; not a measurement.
{"formula": "Ca2PdPt3Ga4", "space_group": "P-4m2", "property": "orbital make-up of the electronic states", "method": {"name": "r²SCAN, with Löwdin's projections of the states", "program": "our DFT code", "known_error": "In our tests on 61 crystals, our DFT code and VASP agreed within 0.05 eV on a centre and 1 point on a share nine times in ten, but another choice of orbitals often changes a share by 10 to 60% of itself, and typically moves a centre by 0.1 eV, or by 0.3 for an early metal's d and 0.7 for a metal's p."}, "notes": ["Our DFT code projects the states on free atoms' orbitals, made orthogonal by Löwdin's method, and our own script averages over energy, so counts and shares are approximate.", "A shell's centre is the mean energy of the middle 80% of its filled states, over all its element's atoms, and its marks are the means around their 10% and 90% points. Its count includes its share of the bonds, so a formally empty shell has one too.", "Energies are from the Fermi level, and states are counted down to −12 eV, or −17 for Ga 4s and Ga 4p. A shell may have gaps between its marks, so its centre is a mean and needn't be a level. Weight in a distant band can pull a mark far out, and the centre too.", "Densities of states are of both spins, and are converged to about 5%, except beside narrow peaks and in dips. Those at the Fermi level are averaged over about 0.1 eV, so beside a steep edge they take in its tail.", "The rest of the states lies in shells that aren't named, such as most elements' outer s, or in no orbital, as between the atoms. Most metals' empty p shells aren't projected on, so their neighbours' counts and shares take in part of that weight.", "The empty d shell of Ca is projected on for the shares, and not for the counts.", "The d shell of Ca is wide enough to take in part of the neighbours' states, so its weight at the Fermi level can be too high.", "These states are calculated without spin–orbit coupling, which would split Pt 5d."], "values": {"filled_shells": {"Pd 4d": {"electrons_per_atom": 9.3, "centre_eV": -3.55, "lower_mark_eV": -5.3, "upper_mark_eV": -2.3}, "Pt 5d": {"electrons_per_atom": 9.1, "centre_eV": -3.72, "lower_mark_eV": -5.3, "upper_mark_eV": -2.3}, "Ga 4s": {"electrons_per_atom": 1.3, "centre_eV": -6.83, "lower_mark_eV": -9.3, "upper_mark_eV": -1.5}, "Ga 4p": {"electrons_per_atom": 2.3, "centre_eV": -3.48, "lower_mark_eV": -6.9, "upper_mark_eV": -0.5}}, "states_at_the_fermi_level_per_eV_per_atom": 0.48, "mean_states_per_eV_per_atom_in_ranges_from_the_fermi_level": {"−1.5 to 0 eV": 0.34, "−0.3 to 0 eV": 0.39, "0 to 0.3 eV": 0.53, "0 to 1.5 eV": 0.44}, "shares_at_the_fermi_level_percent": {"Ga 4p": 43, "Pt 5d": 18, "Ca 3d": 17, "Pd 4d": 6, "Ga 4s": 6, "the rest": 10}, "states_at_the_fermi_level_per_eV_per_atom_of_its_element": {"Ca 3d": 0.4, "Pd 4d": 0.29, "Pt 5d": 0.28, "Ga 4s": 0.066, "Ga 4p": 0.51}}, "structure": {"cell": {"a": 4.188, "c": 10.636}, "sites": [["Ca", "2g", 0, 0.5, 0.2515], ["Pd", "1a", 0, 0, 0], ["Pt", "1b", 0.5, 0.5, 0], ["Pt", "2g", 0, 0.5, 0.6358], ["Ga", "1c", 0.5, 0.5, 0.5], ["Ga", "1d", 0, 0, 0.5], ["Ga", "2g", 0, 0.5, 0.8689]], "relaxed_in": "r²SCAN", "starting_structure": "a calculated one from the Alexandria database"}, "ground_state": {"method": "r²SCAN", "program": "our DFT code", "energy_above_hull_meV_per_atom": 0, "magnetic_order": "none"}, "notes_on_the_results": {"notes": ["Within 1.5 eV of the Fermi level the density of states, per eV and atom and averaged over about 0.1 eV, is highest (0.56) at +0.20 eV. Within 1.5 eV of the Fermi level it is lowest (0.27) at the lower end of that range."]}, "run_times": {"this_property": ["Our DFT code, r²SCAN single point with density of states, 2 runs (10 atoms, 324 k-points, 1,792-point k-mesh for the density of states): 32 s each on 16 vCPUs (AMD EPYC).", "Of these, the runs added for the analysis of the shells (methods run: r²SCAN) used 8.5 vCPU-minutes.", "Of these, the runs added for the analysis of the Fermi level (methods run: r²SCAN) used 8.5 vCPU-minutes.", "A calculation may also rest on runs that weren't added for it."]}}